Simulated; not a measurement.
{"formula": "Mg2ZnSi", "space_group": "Amm2", "property": "plasma frequency and Fermi velocity", "method": {"name": "r²SCAN", "program": "The DFT code and BoltzTraP2 26.3.1", "known_error": "In our tests on 28 metals, its plasma frequencies missed the measured ones by 13% in the median and were mostly too high, most of all in the magnets Fe and FeSn, at 1.7 and 2.6 times the measured."}, "notes": ["BoltzTraP2 interpolated the bands from 440 irreducible k-points. The sums over the Fermi surface are at 300 K, without spin–orbit coupling. The plasma frequency is Drude's, unscreened. All electrons are taken to have one mean free path λ, which isn't calculated. Correlations that make electrons heavier are left out."], "values": {"plasma_frequency_eV": 5.83, "rms_fermi_velocity_1e5_m_per_s": 9.86, "resistivity_times_mean_free_path_1e-16_ohm_m2": 14.8, "lowest_plasma_frequency_eV": 4.91, "highest_plasma_frequency_eV": 6.55, "resistivity_times_mean_free_path_along_best_axis_1e-16_ohm_m2": 11.9, "resistivity_times_mean_free_path_along_worst_axis_1e-16_ohm_m2": 20.2}, "structure": {"cell": {"a": 3.983, "b": 3.945, "c": 9.535}, "sites": [["Mg", "2a", 0, 0, 0], ["Mg", "2b", 0.5, 0, 0.2869], ["Zn", "2a", 0, 0, 0.7155], ["Si", "2b", 0.5, 0, 0.5727]], "relaxed_in": "r²SCAN", "starting_structure": "a calculated one from the Alexandria database"}, "ground_state": {"method": "r²SCAN", "program": "dft", "energy_above_hull_meV_per_atom": 105, "magnetic_order": "none"}, "notes_on_the_results": {"notes": ["The plasma frequency is 6.55 eV along b, 5.92 along a and 4.91 along c, with a root mean square of 5.83. On their own k-mesh, these sums have 0.25 states per eV and atom at the Fermi level.", "The resistivity times λ is 11.9 × 10⁻¹⁶ Ω m² along b, 14.4 along a and 20.2 along c, with a harmonic mean of 14.8."]}, "run_times": {"this_property": ["r²SCAN single point with band energies, 3 runs (4 atoms, 560 k-points): from 10 s (bands at 170 k-points) to 14 s (bands at 320 k-points) on 4 vCPUs (AMD EPYC), summing to 38 s.", "BoltzTraP2, band interpolation and Boltzmann transport, 2 runs (4 atoms, 3 bands): 7 s (170 irreducible k-points) and 8 s (440 irreducible k-points) on 4 vCPUs (AMD EPYC).", "Together these used 3.5 vCPU-minutes."]}}